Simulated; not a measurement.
{"formula": "Zn12InGa7", "space_group": "R-3m", "property": "Bader charges", "method": {"name": "r²SCAN, with Bader's analysis of the density", "program": "our DFT code", "known_error": "In our tests on over 100 crystals, our DFT code's and VASP's mean charges of an element differed by 0.01 e in the median, and by about 0.3 e at most, in perchlorates, where our DFT code's match a calculation with all the electrons."}, "notes": ["Sites are numbered by element in the order of the structure's list, and are given only where an element's atoms differ by 0.05 e or more.", "A Bader charge is not an oxidation state: in a salt it's usually smaller, and in an alloy it also counts how the atoms share the space.", "Our own script averages the atoms' charges, and gives any maximum of the density on a bond between two like atoms of a non-metal or metalloid to those atoms.", "Electrons between the atoms, as in an electride, count as an atom's unless the density has a maximum there."], "values": {"mean_charges_e": {"Zn": 0.01, "In": 0.29, "Ga": -0.06}, "charges_of_unlike_sites_e": {"Ga1": 0.05, "Ga2": -0.08}, "mean_basin_volumes_Å3": {"Zn": 16.0, "In": 23.2, "Ga": 17.9}}, "structure": {"cell": {"a": 13.71, "c": 6.283}, "sites": [["Zn", "18f", 0.2628, 0, 0], ["Zn", "18h", 0.1131, 0.8869, 0.2827], ["In", "3a", 0, 0, 0], ["Ga", "3b", 0, 0, 0.5], ["Ga", "18h", 0.1137, 0.8863, 0.6912]], "relaxed_in": "r²SCAN", "starting_structure": "a calculated one from the Alexandria database"}, "ground_state": {"method": "r²SCAN", "program": "our DFT code", "energy_above_hull_meV_per_atom": 139, "magnetic_order": "none"}, "run_times": {"this_property": ["Our DFT code, r²SCAN single point with Bader charges (20 atoms, 392 k-points): 31 s on 16 vCPUs (Intel Xeon)."]}}